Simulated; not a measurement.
{"material": "amorphous La₅₄Y₂₄Al₂₂ oxynitride with 48% N", "nominal_atomic_percent": {"Al": 9.96, "La": 24.44, "N": 26.28, "O": 28.47, "Y": 10.86}, "how_its_cells_were_made": "The learned potential PET-MAD-S 1.6 cooled 6 melts of about 98 atoms (starting temperature 3700 to 4400 K) at 80 to 270 K/ps, with its pressure corrected to DFT's, to 45% of their starting temperature, and then to 300 K in a few ps. VASP, in r²SCAN+rVV10 without spin, then relaxed each glass's atoms and volume at 0 K. Springs kept the hot anions from pairing. So fast a quench leaves more disorder than a real glass has, and the composition may really crystallise or unmix.", "cell": "Number 6 of 6. One cell's values scatter about the glass's.", "atoms_in_the_cell": {"Al": 10, "La": 23, "N": 25, "O": 27, "Y": 10}, "structure": {"method": "A learned potential's quench, last relaxed in r²SCAN+rVV10 by our DFT code.", "cubic_cell_side_angstrom": 11.597, "positions_angstrom": {"Al": [[10.15, 0.27, 2.88], [2.32, 2.83, 5.32], [11.37, 11.47, 8.76], [3.44, 8.08, 7.04], [9.68, 7.51, 5.39], [3.54, 8.52, 10.32], [7.5, 5.8, 3.42], [10.83, 2.2, 6.64], [2.16, 4.25, 2.17], [11.09, 9.6, 3.24]], "La": [[8.32, 11.13, 5.56], [4.84, 11.2, 7.94], [1.81, 11.23, 5.53], [8.97, 4.32, 8.24], [7.79, 8.77, 2.28], [5.3, 3.84, 2.27], [1.46, 1.37, 2.54], [8.36, 0.33, 9.16], [10.74, 4.25, 4.37], [5.06, 8.9, 4.51], [4.99, 0.81, 4.71], [3.87, 5.59, 4.84], [11.32, 3.0, 11.08], [4.91, 3.36, 7.47], [1.84, 2.11, 8.19], [2.95, 0.52, 11.03], [0.54, 6.5, 11.08], [6.15, 2.44, 10.49], [8.5, 2.54, 1.88], [0.02, 8.63, 7.41], [5.82, 0.19, 1.76], [7.9, 5.86, 11.49], [1.14, 7.14, 4.11]], "N": [[1.62, 2.96, 0.87], [10.64, 1.34, 1.44], [7.01, 4.22, 7.06], [2.96, 3.32, 3.66], [8.62, 4.3, 3.36], [3.29, 1.44, 6.22], [10.2, 10.3, 9.57], [6.05, 5.1, 4.48], [3.49, 5.17, 1.27], [0.61, 2.15, 5.41], [3.44, 7.65, 3.42], [4.95, 4.43, 9.55], [6.38, 2.01, 3.3], [8.15, 7.3, 4.4], [3.96, 1.59, 9.2], [9.76, 10.18, 2.16], [6.76, 6.5, 1.86], [4.92, 7.0, 6.61], [6.97, 0.2, 11.3], [0.61, 0.94, 10.02], [1.39, 4.76, 9.88], [5.24, 9.45, 1.53], [10.87, 6.11, 5.85], [3.76, 9.79, 6.32], [6.67, 0.8, 6.58]], "O": [[0.02, 11.23, 3.78], [4.54, 1.97, 0.62], [10.14, 5.2, 11.37], [3.24, 7.81, 8.77], [11.35, 3.42, 7.9], [7.01, 3.74, 0.56], [3.25, 11.18, 3.42], [9.06, 1.07, 3.97], [8.06, 8.3, 11.3], [2.5, 8.19, 0.07], [1.47, 11.07, 0.98], [2.55, 4.2, 6.54], [0.73, 8.67, 2.47], [1.01, 10.8, 7.68], [8.55, 2.62, 9.71], [7.08, 9.89, 8.85], [11.3, 7.05, 8.96], [9.24, 8.42, 6.91], [5.07, 7.64, 10.74], [7.61, 6.5, 8.88], [4.11, 10.18, 10.1], [0.83, 5.2, 2.88], [9.44, 3.09, 6.1], [6.75, 10.48, 4.0], [10.9, 8.75, 4.79], [10.33, 0.73, 7.5], [1.89, 7.34, 6.48]], "Y": [[0.88, 5.4, 7.69], [4.62, 7.12, 1.34], [11.01, 11.01, 0.18], [6.99, 6.32, 6.24], [2.72, 9.49, 1.95], [3.19, 4.03, 10.98], [5.33, 6.46, 8.93], [6.25, 9.62, 10.93], [8.75, 8.45, 9.13], [7.51, 3.09, 5.1]]}}, "density": {"method": "The volume that VASP's r²SCAN+rVV10 gave after the learned potential's quench.", "known_error": "It was 4% from the measured density (root mean square) in 45 oxide glasses and dense films.", "g_per_cm3": 5.47}, "thermal_conductivity": {"method": "Calculated by the harmonic theory of Allen and Feldman, in r²SCAN+rVV10 without spin, by our plane-wave PAW DFT code. That relaxed the cell's atoms again at its volume, to 0.003 eV/Å, and found its force constants by perturbation theory, at 500 eV and Γ. They were interpolated to 4×4×4 wavevectors, with the long-ranged forces of the Born charges. A mode's diffusivity sums its couplings to the others by the heat flux, and we gave that sum's delta function a Gaussian's standard deviation of 0.98 meV, which is four spacings of the lower half of the modes. The modes have Bose–Einstein statistics, and the structure is frozen at every temperature. Anharmonicity, the long free paths of sound waves, any electrons' heat and a film's interfaces are left out.", "known_error": "It usually reads low, and it failed its check on films. For about 55 bulk oxide glasses at room temperature, it gave a median 0.8 of the measured value, and 0.65 to 1.1 for eight in ten. About a quarter of those were measured as diffusivities, which we multiplied by our own heat capacities. For 19 oxide and nitride films the median was 0.8 too, but that range was 0.5 to 1.6, and it predicted the changes between one laboratory's films no better than assuming none. In–Zn and In–Ga–Zn oxides read 0.45 to 0.75, and no oxide of Hf or Zr could be checked. Other temperatures are nearly unchecked, and the cold values can be much lower still, as Si₃N₄'s was at 100 K.", "cautions": ["Some of these results are doubtful; see the notes after them."], "at_300_k_w_per_m_k": 0.697, "along_x_y_and_z_at_300_k_w_per_m_k": [0.652, 0.713, 0.727], "by_temperature_w_per_m_k": {"100 K": 0.386, "150 K": 0.512, "200 K": 0.599, "250 K": 0.657, "300 K": 0.697, "400 K": 0.745, "500 K": 0.771, "600 K": 0.786}, "notes_on_the_results": {"cautions": ["In this cell, some interpolated modes away from Γ are imaginary, and are left out."]}}, "dielectric_response": {"method": "Perturbation theory in r²SCAN+rVV10 by our DFT code, on a shifted 2×2×2 mesh, with the ions' part from the harmonic modes at Γ. One soft mode can dominate that part in a cell.", "known_error": "These weren't themselves checked against measurements. In 356 oxide cells both constants were a median 2% above those of a method in VASP, whose static constant erred by about 25% against measured oxides. That one was 1.6 to 1.8 times too high for five of nine films with much La or Zr, and only 0.4 to 0.6 of the four highest measured constants, those of Nb₂O₅, SrTa₂O₆, LaLuO₃ and a bismuth borate.", "electronic_dielectric_constant": 5.36, "static_dielectric_constant": 25.8, "mean_born_charges_e": {"Al": 2.48, "La": 3.9, "N": -3.22, "O": -2.58, "Y": 3.56}}, "notes_on_the_results": {"remarks": ["1 of the 6 melts showed Bragg peaks at first, and ended amorphous only when cooled again, faster."]}, "run_times": ["r²SCAN+rVV10 relaxation, perturbation theory with a field and Allen–Feldman sums in our DFT code (95 atoms): 663 s on 16 vCPUs (AMD EPYC)."]}